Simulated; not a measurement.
{"formula": "Ni2Co3O8", "space_group": "P-1", "property": "relaxed structure and formation energy", "method": {"name": "r²SCAN+U (U = 2.4 eV on Ni and 2.3 eV on Co)", "program": "dft", "known_error": "On oxides and halides with a U in our tests, it missed measured formation enthalpies by 0.03 eV per atom and volumes by 1% on average. Its competing phases and elements may have used any of our builds. Put on one zero, their energies agreed within 0.13 meV per atom in nine of ten, but about one magnetic run in fifty ended in another state."}, "notes": ["A learned potential took the relaxation's first steps, and DFT finished it. No distortion of lower symmetry was looked for, except any that an order of spins or orbitals brings, so the crystal may be unstable against one.", "The hull is built from a list of measured and predicted phases of these elements, in the same method. Most of those were relaxed by a learned potential and then loosely by DFT, which in a few left the potential's cell as it was.", "The energies of the metals with a U, and of O₂, F₂ and Cl₂, each have a shift that is fitted to measured formation enthalpies.", "A label such as Co1 counts that element's sites, in the structure's order.", "The crystal's structure is within 0.1 Å of space group C2/m.", "The formation energy is relative to Ni's fitted energy, Co's fitted energy and O₂'s fitted energy.", "Our list of phases has no other structure of this formula, so none was compared.", "r²SCAN+U can choose the wrong magnetic order, or give one to a crystal that really has none.", "With a U, an order of the d orbitals can distort a crystal far more than it really does."], "caution": "Some of these results are doubtful; see the notes after them.", "structure": {"cell": {"a": 4.807, "b": 5.372, "c": 5.382, "alpha": 62.53, "beta": 83.25, "gamma": 83.83}, "sites": [["Ni", "2i", 0.056, 0.2866, 0.2836], ["Co", "1a", 0, 0, 0], ["Co", "2i", 0.4982, 0.7467, 0.2505], ["O", "2i", 0.1521, 0.3514, 0.8912], ["O", "2i", 0.1519, 0.8923, 0.3499], ["O", "2i", 0.3586, 0.8986, 0.8932], ["O", "2i", 0.3665, 0.4053, 0.3929]], "relaxed_in": "r²SCAN+U (U = 2.4 eV on Ni and 2.3 eV on Co)", "before_relaxation": {"source": "a calculated one from the Alexandria database", "space_group": "C2/m", "cell": {"a": 9.483, "b": 5.663, "c": 4.839, "beta": 98.37}, "sites": [["Ni", "4i", 0.2875, 0, 0.9298], ["Co", "2a", 0, 0, 0], ["Co", "4h", 0, 0.2543, 0.5], ["O", "4i", 0.1008, 0, 0.3584], ["O", "4i", 0.4011, 0, 0.6244], ["O", "8j", 0.1174, 0.2279, 0.8563]]}}, "values": {"formation_energy_eV_per_atom": -0.99, "energy_above_hull_meV_per_atom": 99, "band_gap_eV": 0.0, "states_at_fermi_level_per_eV_per_atom": 0.07, "unenhanced_sommerfeld_coefficient_mJ_per_K2_per_mol_of_atoms": 0.17, "density_g_per_cm3": 5.74, "volume_Å3_per_atom": 9.4, "magnetic_order": "antiferromagnetic", "kind_of_order_is_decided_in_this_method": false, "net_moment_μB_per_formula_unit": 0.0, "dimensions_of_bonding": 3, "is_polar": false, "nearest_neighbours_Å": {"Co–O": 1.79, "Ni–O": 1.93}, "neighbours": {"Ni": "5 O at 1.93 to 1.99 Å [NiO₅ square pyramid]", "Co1 and Co2": "6 O at 1.79 to 1.91 Å [CoO₆ octahedron, angles 82 to 98°]", "O1 and O2": "2 Co at 1.89 to 1.91 Å and 2 Ni at 1.94 to 1.99 Å", "O3": "3 Co (1 at 1.86, 1 at 1.87 and 1 at 1.88 Å)", "O4": "2 Co at 1.79 and 1.87 Å and 1 Ni at 1.93 Å"}, "shortest_distances_of_other_pairs_Å": {"Ni–Co": 2.67, "Co–Co": 2.77, "Ni–Ni": 2.92}, "lowest_mixture_of_other_formulas": [{"formula": "Co3O4", "space_group": "Fd-3m", "share_of_atoms": 0.538, "formation_energy_eV_per_atom": -1.309, "structure_is_from": "the Materials Project"}, {"formula": "Ni7O8", "space_group": "Fm-3m", "share_of_atoms": 0.33, "formation_energy_eV_per_atom": -1.166, "structure_is_from": "our own calculations"}, {"formula": "O2", "share_of_atoms": 0.132}], "energy_above_that_mixture_meV_per_atom": 99}, "notes_on_the_results": {"notes": ["The states at the Fermi level are averaged over about 0.1 eV. Its bands overlap so little that this average may be what gives it most of them, so they and the Sommerfeld coefficient are only rough.", "The crystal's relaxation began in space group C2/m with 13 atoms in the primitive cell, and didn't keep that symmetry.", "Through its 5 O, Ni shares edges with 2 Ni and 1 Co, and corners with 8 Co. Through its 6 O, Co1 shares edges with 2 Ni and 4 Co, and corners with 4 Ni. Through its 6 O, Co2 shares edges with 4 Co, and corners with 6 Ni.", "The magnetic order is undecided, since the lowest states are too close to rank with confidence.", "Occupations of the d shells' natural orbitals, out of 1 for each spin, with U = 2.3 eV on Co and 2.4 eV on Ni: Ni, majority 1.00 × 2, 0.99 × 2, 0.89 and minority 0.99 × 2, 0.97, 0.21, 0.16; Co1, 0.99 × 2, 0.98, 0.36, 0.34 in both spins; Co2, majority 1.00, 0.99 × 2, 0.49, 0.47 and minority 0.99, 0.95, 0.49, 0.40, 0.37.", "The electrons with a U may settle in several states, and this is the lowest that a search found in this cell. The orbitals with a U have less symmetry than the starting structure, and the atoms were free to follow.", "Any gap is under 0.05 eV, as the valence and conduction bands touch or nearly do. They are at most 0.02 eV apart.", "The crystal comes out as a metal with its U, which suits insulators: a U favours moments, and an order of charges or orbitals that would open a gap can be missed."]}, "run_times": {"relaxation_and_ground_state": ["The learned potential PET-OMat, first guess at the structure, which DFT may not use (13 atoms): 9 s on 4 vCPUs (Intel Xeon).", "r²SCAN+U single point, 11 runs (13 atoms): from 16 s (80 k-points, spin-polarised) to 36 s (64 k-points, spin-polarised) on 4 vCPUs (AMD EPYC), summing to 4.6 min.", "r²SCAN+U single point, 53 runs (spin-polarised, light settings): from 7 s (26 atoms, 24 k-points) to 99 s (13 atoms, 180 k-points) on 16 vCPUs (AMD EPYC), summing to 23 min.", "r²SCAN+U search for the lowest filling of the orbitals, 4 runs (spin-polarised, light settings): from 38 s (26 atoms, 12 k-points) to 8.0 min (13 atoms, 3×3×3 k-mesh) on 4 vCPUs (AMD EPYC), summing to 15 min.", "r²SCAN+U relaxation, 17 runs (spin-polarised): from 30 s (13 atoms, 150 k-points, 5 steps) to 2.3 min (13 atoms, 288 k-points, 11 steps) on 16 vCPUs (AMD EPYC), summing to 19 min.", "r²SCAN+U single point (13 atoms, 64 k-points, spin-polarised): 69 s on 4 vCPUs (AMD EPYC).", "r²SCAN+U single point (26 atoms, 90 k-points, spin-polarised, light settings): 2.6 min on 16 vCPUs (AMD EPYC).", "r²SCAN+U single point with band energies, 2 runs (26 atoms, 168 k-points, spin-polarised): 56 s (bands at 60 k-points) and 99 s (bands at 276 k-points) on 16 vCPUs (AMD EPYC).", "Together these used 14 vCPU-hours."]}}